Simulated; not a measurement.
{"formula": "RbPu4O12", "space_group": "P-1", "property": "magnetic ground state among collinear orders", "method": {"name": "r²SCAN+U (U = 1 eV on Pu)", "program": "dft", "known_error": "Our tests don't give its error for the magnetic order of a compound of Np or Pu, and it can choose the wrong order, or give one to a crystal that really has none."}, "notes": ["The moments are spins alone, and a site's is that within a sphere whose radius is about 0.4 of its atom's shortest bond.", "A label such as Pu4 counts that element's sites, in the structure's order.", "The values with spin–orbit coupling rest on a further run, with no atom moved and the spins started along c. All the others leave it out. A small change in an actinide's spin doesn't show that the coupling matters little.", "The moments on plutonium are the spins alone, without the orbital moment, which opposes the spin and is usually as large or larger. The real moments on plutonium, and their order, may be quite different, or they may vanish.", "With spin–orbit coupling a gap in r²SCAN+U is usually too narrow, so it needn't be nearer the real one than the gap without.", "With a U, an order of the f orbitals can distort a crystal far more than it really does."], "caution": "Some of these results are doubtful; see the notes after them.", "structure": {"cell": {"a": 7.243, "b": 7.322, "c": 7.37, "alpha": 109.65, "beta": 108.67, "gamma": 109.05}, "sites": [["Rb", "1a", 0, 0, 0], ["Pu", "1b", 0, 0, 0.5], ["Pu", "1c", 0, 0.5, 0], ["Pu", "1d", 0.5, 0, 0], ["Pu", "1h", 0.5, 0.5, 0.5], ["O", "2i", 0.0155, 0.2739, 0.7888], ["O", "2i", 0.212, 0.2095, 0.4842], ["O", "2i", 0.2218, 0.7271, 0.9854], ["O", "2i", 0.279, 0.0074, 0.7851], ["O", "2i", 0.2835, 0.4983, 0.2856], ["O", "2i", 0.4852, 0.2097, 0.2226]], "relaxed_in": "r²SCAN+U (U = 1 eV on Pu)", "starting_structure": "a calculated one from the Alexandria database"}, "values": {"magnetic_order": "ferrimagnetic", "kind_of_order_is_decided_in_this_method": false, "net_moment_μB_per_formula_unit": 7.0, "magnetisation_T": 0.27, "site_moments_μB": {"Pu4": 2.5, "Pu1": 2.55, "Pu3": -1.01, "Pu2": 1.92, "O2": -0.15, "O4": 0.04, "O3": -0.07, "O5": -0.15, "O1": -0.1, "O6": 0.05}, "with_spin_orbit": {"sizes_of_spin_moments_μB": {"Pu": {"from": 0.92, "to": 2.41}, "O": {"from": 0.04, "to": 0.14}}, "net_spin_moment_μB_per_formula_unit": 6.65}, "without_it_on_the_same_k_points": {"sizes_of_spin_moments_μB": {"Pu": {"from": 1.01, "to": 2.55}, "O": {"from": 0.04, "to": 0.15}}, "net_spin_moment_μB_per_formula_unit": 7.0}, "list_of_orders_from_another_structure_or_filling": [{"order": "spins opposed in half of the Pu–Pu pairs at 4.22 Å and all at 7.17 Å", "energy_meV_per_magnetic_atom": -26}, {"order": "the ground state's order (spins opposed in half of the Pu–Pu pairs at 4.22 Å and none at 7.17 Å)", "energy_meV_per_magnetic_atom": -24}, {"order": "spins opposed in 2/3 of the Pu–Pu pairs at 4.22 Å and none at 7.17 Å", "energy_meV_per_magnetic_atom": -23}, {"order": "spins opposed in all of the Pu–Pu pairs at 4.22 Å and all at 7.17 Å", "energy_meV_per_magnetic_atom": -21}, {"order": "parallel spins", "energy_meV_per_magnetic_atom": 0}]}, "ground_state": {"method": "r²SCAN+U", "program": "dft", "energy_above_hull_meV_per_atom": 159}, "notes_on_the_results": {"notes": ["By their coarse meshes of k-points, the list's energies can be several meV off.", "The crystal's relaxation began in space group Im-3m with 17 atoms in the primitive cell, and didn't keep that symmetry.", "The magnetic order is undecided, since the lowest states are too close to rank with confidence. One of them has opposed spins and no net moment, and the values are for another. Spins are opposed in all of the Pu2–Pu3 pairs at 4.23 Å and in none of the Pu1–Pu2 pairs at 4.23 Å. The pairs that O bridges at over 140° are Pu–O–Pu at 4.23 Å (173 to 175°) and 4.26 Å (177 to 179°), half opposed.", "This is the lowest state found from nine collinear starts. The list's distances and energies, per Pu, are from rougher runs with fewer k-points, on the structure to which parallel spins first relaxed. With the two compared states relaxed and with the full k-points, this state lies 1.3 meV per Pu below parallel spins. The order that is lowest in the list ends 0.1 meV per Pu above this one. The list leaves out further states, from −20 up. In the list, the states at −26, −24, −21 and 0 are metals.", "Parallel spins gain 140 meV per Pu by a distortion that changes the crystal's symmetry, to which an opposed order led, and the comparison allows for that. Much of that gain may come from another filling of the f orbitals, and not from the atoms' moves.", "The list is from before parallel spins gained 140 meV per Pu, so its differences hold much of that gain, and aren't couplings of the spins.", "The electrons with a U may settle in several states, and this is the lowest that a search found in this cell. The orbitals with a U have less symmetry than the starting structure, and the atoms were free to follow."]}}